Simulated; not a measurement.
{"formula": "V3W2Mo3", "space_group": "Immm", "property": "orbital make-up of the electronic states", "method": {"name": "r²SCAN, with Löwdin's projections of the states", "program": "our DFT code", "known_error": "In our tests on 61 crystals, our DFT code and VASP agreed within 0.05 eV on a centre and 1 point on a share nine times in ten, but another choice of orbitals often changes a share by 10 to 60% of itself, and typically moves a centre by 0.1 eV, or by 0.3 for an early metal's d and 0.7 for a metal's p."}, "notes": ["Our DFT code projects the states on free atoms' orbitals, made orthogonal by Löwdin's method, and our own script averages over energy, so counts and shares are approximate.", "A shell's centre is the mean energy of the middle 80% of its filled states, over all its element's atoms, and its marks are the means around their 10% and 90% points. Its count includes its share of the bonds, so a formally empty shell has one too.", "Energies are from the Fermi level, and states are counted down to −17 eV. A shell may have gaps between its marks, so its centre is a mean and needn't be a level. Weight in a distant band can pull a mark far out, and the centre too.", "Densities of states are of both spins, and are converged to about 5%, except beside narrow peaks and in dips. Those at the Fermi level are averaged over about 0.1 eV, so beside a steep edge they take in its tail.", "The rest of the states lies in shells that aren't named, such as most elements' outer s, or in no orbital, as between the atoms. Most metals' empty p shells aren't projected on, so their neighbours' counts and shares take in part of that weight.", "These states are calculated without spin–orbit coupling, which would split W 5d."], "values": {"filled_shells": {"V 3d": {"electrons_per_atom": 3.9, "centre_eV": -1.67, "lower_mark_eV": -3.6, "upper_mark_eV": -0.5}, "W 5d": {"electrons_per_atom": 5.0, "centre_eV": -2.72, "lower_mark_eV": -4.7, "upper_mark_eV": -0.8}, "Mo 4d": {"electrons_per_atom": 5.3, "centre_eV": -2.23, "lower_mark_eV": -4.0, "upper_mark_eV": -0.7}}, "states_at_the_fermi_level_per_eV_per_atom": 0.51, "mean_states_per_eV_per_atom_in_ranges_from_the_fermi_level": {"−1.5 to 0 eV": 1.23, "−0.3 to 0 eV": 0.64, "0 to 0.3 eV": 0.44, "0 to 1.5 eV": 0.6}, "shares_at_the_fermi_level_percent": {"V 3d": 37, "Mo 4d": 28, "W 5d": 14, "the rest": 20}, "states_at_the_fermi_level_per_eV_per_atom_of_its_element": {"V 3d": 0.51, "W 5d": 0.29, "Mo 4d": 0.39}}, "structure": {"cell": {"a": 3.095, "b": 4.387, "c": 17.381}, "sites": [["V", "2a", 0, 0, 0], ["V", "4j", 0.5, 0, 0.3777], ["W", "4i", 0, 0, 0.2494], ["Mo", "2c", 0.5, 0.5, 0], ["Mo", "4j", 0.5, 0, 0.1232]], "relaxed_in": "r²SCAN", "starting_structure": "a calculated one from the Alexandria database"}, "ground_state": {"method": "r²SCAN", "program": "our DFT code", "energy_above_hull_meV_per_atom": 7, "magnetic_order": "none"}, "notes_on_the_results": {"notes": ["Within 1.5 eV of the Fermi level the density of states, per eV and atom and averaged over about 0.1 eV, is highest (1.68) at −0.85 eV. Within 1.5 eV of the Fermi level it is lowest (0.41) at +0.25 eV."]}, "run_times": {"this_property": ["Our DFT code, r²SCAN single point with density of states (8 atoms, 12×12×12 k-mesh, 22×22×22 k-mesh for the density of states): 77 s on 16 vCPUs (AMD EPYC)."]}}